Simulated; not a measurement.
{"formula": "ScZrRhIr", "space_group": "F-43m", "property": "relaxed structure and formation energy", "method": {"name": "r²SCAN", "program": "dft", "known_error": "On alloys and other crystals with few anions or none in our tests, it missed measured formation enthalpies by 0.05 eV per atom and volumes by 1.5% on average. Its competing phases and elements may have used any of our builds. Put on one zero, their energies agreed within 0.13 meV per atom in nine of ten, but about one magnetic run in fifty ended in another state."}, "notes": ["A learned potential took the relaxation's first steps, and DFT finished it. No distortion of lower symmetry was looked for, except any that an order of spins or orbitals brings, so the crystal may be unstable against one.", "The values with spin–orbit coupling rest on a further run, with no atom moved. All the others leave it out.", "The hull is built from a list of measured and predicted phases of these elements, in the same method. Most of those were relaxed by a learned potential and then loosely by DFT, which in a few left the potential's cell as it was.", "In our tests the cohesive energies of 22 transition metals missed by 0.4 eV per atom on average, and a compound carries its elements' errors in proportion.", "The states at the Fermi level are averaged over about 0.1 eV.", "The formation energy is relative to hcp Sc (ferromagnetic in r²SCAN, unlike the real metal; the moments lower that metal by about 40 meV per Sc atom), ω-Zr (lower in r²SCAN than its usual form), fcc Rh and fcc Ir.", "Our list of phases has no other structure of this formula, so none was compared."], "structure": {"cell": {"a": 6.506}, "sites": [["Sc", "4a", 0, 0, 0], ["Zr", "4b", 0.5, 0.5, 0.5], ["Rh", "4c", 0.25, 0.25, 0.25], ["Ir", "4d", 0.75, 0.75, 0.75]], "relaxed_in": "r²SCAN", "before_relaxation": {"source": "a calculated one from the Alexandria database", "space_group": "F-43m", "cell": {"a": 6.546}, "sites": [["Sc", "4a", 0, 0, 0], ["Zr", "4b", 0.5, 0.5, 0.5], ["Rh", "4c", 0.25, 0.25, 0.25], ["Ir", "4d", 0.75, 0.75, 0.75]]}}, "values": {"formation_energy_eV_per_atom": -0.999, "energy_above_hull_meV_per_atom": 34, "cohesive_energy_eV_per_atom": 6.57, "band_gap_eV": 0.0, "states_at_fermi_level_per_eV_per_atom": 0.62, "unenhanced_sommerfeld_coefficient_mJ_per_K2_per_mol_of_atoms": 1.47, "density_g_per_cm3": 10.4, "volume_Å3_per_atom": 17.21, "magnetic_order": "none", "formation_energy_with_spin_orbit_eV_per_atom": -0.992, "band_gap_with_spin_orbit_eV": 0.0, "states_at_fermi_level_with_spin_orbit_per_eV_per_atom": 0.64, "dimensions_of_bonding": 3, "is_polar": false, "nearest_neighbours_Å": {"Sc–Ir": 2.82, "Sc–Rh": 2.82, "Zr–Rh": 2.82}, "neighbours": {"Sc": "4 Rh at 2.82 Å, 4 Ir at 2.82 Å and 6 Zr at 3.25 Å", "Zr": "4 Rh at 2.82 Å, 4 Ir at 2.82 Å and 6 Sc at 3.25 Å", "Rh": "4 Sc at 2.82 Å, 4 Zr at 2.82 Å and 6 Ir at 3.25 Å", "Ir": "4 Sc at 2.82 Å, 4 Zr at 2.82 Å and 6 Rh at 3.25 Å"}, "lowest_mixture_of_other_formulas": [{"formula": "Zr3RhIr2", "space_group": "Immm", "share_of_atoms": 0.5, "formation_energy_eV_per_atom": -0.968, "structure_is_by_analogy": true}, {"formula": "Sc2RhIr", "space_group": "Fm-3m", "share_of_atoms": 0.333, "formation_energy_eV_per_atom": -1.112, "structure_is_from": "the Materials Project"}, {"formula": "ScRh", "space_group": "Pm-3m", "share_of_atoms": 0.167, "formation_energy_eV_per_atom": -1.075, "structure_is_from": "the Materials Project"}], "energy_above_that_mixture_meV_per_atom": 34}, "notes_on_the_results": {"notes": ["No lower state came from starting with parallel or opposed spins."]}, "run_times": {"relaxation_and_ground_state": ["The learned potential PET-MAD, first guess at the structure, which DFT may not use (4 atoms): 16 s on 4 vCPUs (AMD EPYC).", "r²SCAN single point, 7 runs: from 5 s (4 atoms, 8×8×8 k-mesh, light settings) to 20 s (8 atoms, 256 k-points, spin-polarised, light settings) on 4 vCPUs (AMD EPYC), summing to 79 s.", "r²SCAN relaxation, 2 runs (4 atoms, 5 steps): 9 s (8×8×8 k-mesh) and 23 s (15×15×15 k-mesh) on 4 vCPUs (AMD EPYC).", "r²SCAN single point with band energies (4 atoms, 9×9×9 k-mesh, bands at 108 k-points): 10 s on 4 vCPUs (AMD EPYC).", "r²SCAN single point with density of states (4 atoms, 2,000 k-points): 12 s on 4 vCPUs (AMD EPYC).", "r²SCAN+SOC single point with density of states (4 atoms, 2,000 k-points): 9 s on 16 vCPUs (AMD EPYC).", "Together these used 12 vCPU-minutes."]}}